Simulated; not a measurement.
{"material": "amorphous SiO₂/largely crystalline HfO₂ with an oxide layer of Al", "family": "dipole layers between amorphous silica and largely crystalline hafnia", "design": {"dopant": "Al", "codopant": null, "share": 50}, "added_cations_1e14_per_cm2": {"Al": 7.26}, "method": "Learned potentials made this structure. NEP89 quenched the two films, and PET-MAD relaxed them, and then, with every mass set to 25 u, melted the middle of the stack at 5000 K, held it at 3200 K for 4.5 ps, cooled it to 1400 K in 9 ps and then to 100 K, and relaxed it. r²SCAN at 500 eV (PAW, Γ point, dipole correction) then relaxed it for up to 12 steps, towards 0.12 eV/Å. Atoms tagged 0 stayed where the potentials put them, and those tagged 2 moved as one body. The undoped stacks' and crystalline oxides' values were calculated beforehand in the DFT code, with the same PAW files. A threshold shift is the vacuum step of a blank, which is the same stack with a layer of HfO₂, less this stack's.", "check_against_measurements": "This method missed its check: for six elements, differences between mean shifts were 0.32 V off, where 0.25 was allowed and predicting no change gives 0.44. That supports a large change's direction, and not its size. The other quantities are unchecked. Measured with Al alone, in other stacks: +40 mV for each 10¹⁴/cm² (Suarez-Segovia et al., IEEE Electron Device Letters), and +0.12 V for 0.56 nm of its oxide (Zheng et al., IEEE Transactions on Electron Devices, 2022).", "limits": "There is no silicon channel, gate metal or fixed charge, and the layer was put at the interface by hand. The potentials have no explicit long-range electrostatics. PET-MAD's energies favour large dipoles more than r²SCAN's do, so it probably exaggerates differences between layers. The slab's free faces can set its gap. The melt's height is fixed by an assumed volume for each oxide, which the added thickness mostly repeats.", "note": "This is one small glass. Its step scatters from glass to glass by 0.6 to 1.2 V, depending on the layer, so only the mean of many is a prediction. A state's shares are as the DFT code divides it among the atoms, and another division would give other shares.", "zero_of_the_shifts": "The blank only adds HfO₂ to HfO₂, which should shift nothing, yet its vacuum step lies 0.26 ± 0.05 V from that of the stack with no layer, for an unknown cause. So the zero of these shifts is unsure by about that much, and those from the blank were mostly more negative than the measured ones.", "threshold_shift_of_all_cells_V": {"mean": 0.183, "standard_error": 0.08, "cells": 128, "mean_from_the_stack_with_no_layer": 0.448}, "r2SCAN": {"vacuum_step_hafnia_less_silica_eV": -0.353, "slab_gap_eV": 3.968, "highest_filled_state_shares": {"O": 0.95, "Si": 0.0, "Hf": 0.05, "Al": 0.0}, "lowest_empty_state_shares": {"O": 0.51, "Si": 0.05, "Hf": 0.38, "Al": 0.06}, "threshold_shift_V": -0.986, "largest_force_left_eV_per_angstrom": 0.133, "dopants": {"Al": {"effective_coordination_number": 4.14, "oxygen_bond_angstrom": 1.805, "share_of_its_oxygens_on_Si": 0.56, "share_of_its_oxygens_on_Hf": 0.56}}, "Si_O_Si_bridges": 38, "oxygens_on_one_Si": 20, "O_O_bonds": 0}, "structure_from_the_learned_potentials": {"cell_angstrom": [10.5, 10.5, 29.0], "elements": "O Si O O O O Si O O O Si O O O Si O O Si O Si O Si O O O Si O Si Si O Si Si O O O O Si O O O O O Si O O O O O Si Si Si Si O O O O O O O O Si O O Si Si Si O O Si O Si O Hf O O O Hf Hf Hf O O O Hf Hf O O O Hf Hf O O Hf O O O O Hf O O Hf Hf Hf O O O O O O Hf O Hf O O O O O Hf O Hf Hf O Hf O Hf O O O O O O Hf O Hf O O O O O Hf Hf O O O O O Al O Al O O O Al Al Al O Al O O O O Al O O Al", "tags": "10101111011001011011101010001011110111000010000100101010010000010110110022222221112212211212111112211222112221112121212121212121221122121211121111111111111111111111", "positions_angstrom": [[7.836, 3.616, 10.348], [9.276, 6.598, 9.052], [1.599, 9.766, 10.634], [2.996, 5.014, 5.335], [9.068, 1.605, 11.247], [0.338, 7.847, 12.008], [2.125, 5.028, 14.709], [10.464, 0.63, 13.28], [1.563, 6.036, 7.066], [8.36, 6.241, 10.383], [10.244, 2.028, 12.346], [9.256, 2.443, 7.62], [2.486, 1.594, 9.06], [9.957, 9.28, 14.975], [8.118, 1.306, 7.509], [6.433, 1.54, 11.243], [4.282, 5.318, 12.576], [5.619, 5.34, 8.606], [3.502, 0.818, 11.436], [2.779, 0.32, 10.095], [1.94, 9.416, 15.962], [3.418, 9.474, 7.589], [5.559, 3.066, 13.171], [8.483, 7.932, 8.534], [5.912, 5.269, 14.691], [4.455, 5.193, 6.038], [5.246, 6.572, 5.676], [1.819, 4.564, 6.403], [7.309, 5.072, 10.801], [4.248, 5.209, 7.696], [6.261, 1.64, 12.83], [0.959, 3.974, 10.505], [2.974, 0.926, 14.526], [10.434, 5.019, 11.231], [0.328, 7.123, 8.999], [7.764, 9.283, 13.911], [8.818, 8.125, 14.588], [2.425, 4.744, 10.722], [0.644, 3.569, 8.907], [4.739, 2.2, 7.752], [10.146, 8.079, 6.625], [4.772, 8.794, 7.013], [1.713, 8.606, 11.777], [6.522, 4.073, 8.087], [7.016, 1.912, 6.475], [3.622, 9.763, 9.192], [6.17, 6.789, 8.134], [7.004, 5.144, 12.387], [5.922, 2.996, 6.996], [5.887, 7.631, 6.761], [7.719, 1.989, 10.38], [8.675, 8.676, 7.108], [2.235, 9.453, 13.14], [8.685, 10.321, 7.157], [0.945, 2.578, 11.381], [0.257, 4.085, 6.3], [2.465, 3.141, 6.924], [2.813, 7.35, 11.557], [2.119, 8.528, 7.442], [7.323, 1.287, 8.923], [10.026, 3.853, 7.753], [3.101, 0.407, 6.856], [5.366, 3.873, 5.736], [5.662, 4.692, 13.193], [0.922, 7.451, 7.505], [0.463, 1.601, 17.338], [3.193, 6.172, 15.153], [9.201, 5.213, 8.153], [2.885, 5.76, 11.908], [5.791, 5.316, 10.196], [3.167, 1.871, 7.604], [7.318, 8.254, 6.271], [9.585, 2.369, 22.135], [8.23, 9.372, 23.596], [2.979, 5.868, 23.606], [8.23, 5.868, 23.597], [9.598, 5.867, 22.128], [6.928, 4.116, 23.235], [9.598, 9.37, 22.127], [0.974, 4.693, 18.786], [5.348, 0.332, 13.327], [5.233, 2.731, 16.049], [1.683, 7.618, 23.235], [6.935, 7.619, 23.227], [3.051, 3.728, 14.946], [8.171, 0.632, 21.645], [5.78, 2.37, 23.663], [8.533, 0.701, 19.448], [4.715, 7.537, 19.151], [2.922, 4.111, 21.654], [7.852, 2.572, 18.229], [1.675, 0.62, 23.243], [4.204, 6.504, 17.417], [10.225, 3.03, 17.192], [4.026, 5.746, 19.943], [9.301, 5.411, 17.334], [4.629, 4.856, 16.325], [0.527, 2.369, 23.665], [5.45, 4.116, 21.851], [3.454, 7.988, 16.094], [9.362, 4.014, 18.952], [4.345, 5.869, 22.133], [0.202, 4.116, 21.852], [5.79, 5.874, 23.655], [4.206, 0.845, 17.714], [8.241, 3.726, 15.413], [2.934, 7.621, 21.651], [5.449, 0.623, 21.851], [4.333, 2.37, 22.142], [9.248, 5.793, 19.979], [3.09, 0.471, 19.47], [8.942, 1.342, 15.661], [5.791, 9.367, 23.657], [0.784, 4.902, 15.601], [5.46, 7.62, 21.839], [9.236, 9.414, 20.057], [6.928, 0.621, 23.234], [3.735, 2.409, 20.006], [4.345, 9.37, 22.135], [7.759, 5.578, 16.019], [2.971, 2.372, 23.624], [3.293, 2.046, 16.294], [8.172, 4.11, 21.646], [2.87, 4.156, 19.486], [0.538, 5.872, 23.659], [9.502, 7.982, 17.902], [2.979, 9.372, 23.607], [1.893, 1.718, 18.086], [0.201, 0.623, 21.852], [2.92, 0.632, 21.656], [0.626, 8.967, 17.546], [7.863, 7.548, 15.745], [1.677, 4.116, 23.242], [8.222, 2.37, 23.614], [6.901, 0.004, 18.698], [0.212, 7.619, 21.842], [6.395, 0.215, 16.029], [8.185, 7.621, 21.642], [7.2, 2.229, 16.374], [8.475, 7.584, 19.505], [6.607, 7.355, 19.06], [0.537, 9.366, 23.658], [9.707, 2.344, 20.003], [4.325, 9.42, 19.993], [1.684, 5.537, 13.156], [0.598, 5.644, 17.254], [6.432, 4.928, 17.227], [5.613, 10.283, 17.572], [0.96, 1.472, 15.758], [10.089, 3.104, 13.551], [9.328, 6.756, 13.833], [6.103, 9.722, 14.577], [3.576, 0.223, 13.046], [9.868, 2.917, 15.297], [7.603, 1.396, 13.641], [10.426, 6.237, 12.514], [4.752, 8.659, 14.774], [10.062, 0.394, 17.931], [1.504, 7.149, 17.193], [4.669, 8.822, 17.503], [8.894, 0.268, 14.242], [1.75, 9.585, 19.001], [3.391, 3.813, 17.554], [1.34, 10.464, 14.575]]}, "structure_after_r2SCAN": {"cell_angstrom": [10.5, 10.5, 29.0], "elements": "O Si O O O O Si O O O Si O O O Si O O Si O Si O Si O O O Si O Si Si O Si Si O O O O Si O O O O O Si O O O O O Si Si Si Si O O O O O O O O Si O O Si Si Si O O Si O Si O Hf O O O Hf Hf Hf O O O Hf Hf O O O Hf Hf O O Hf O O O O Hf O O Hf Hf Hf O O O O O O Hf O Hf O O O O O Hf O Hf Hf O Hf O Hf O O O O O O Hf O Hf O O O O O Hf Hf O O O O O Al O Al O O O Al Al Al O Al O O O O Al O O Al", "tags": "10101111011001011011101010001011110111000010000100101010010000010110110022222221112212211212111112211222112221112121212121212121221122121211121111111111111111111111", "positions_angstrom": [[7.793, 3.597, 10.374], [9.276, 6.598, 9.052], [1.462, 9.758, 10.447], [2.996, 5.014, 5.335], [8.976, 1.523, 11.224], [0.133, 7.842, 11.801], [1.836, 4.926, 14.525], [10.324, 0.571, 13.238], [1.563, 6.036, 7.066], [8.312, 6.238, 10.376], [10.142, 1.976, 12.299], [9.256, 2.443, 7.62], [2.486, 1.594, 9.06], [9.51, 9.196, 15.016], [8.118, 1.306, 7.509], [6.335, 1.512, 11.176], [4.138, 5.367, 12.439], [5.619, 5.34, 8.606], [3.394, 0.72, 11.424], [2.713, 0.293, 10.057], [1.594, 9.176, 15.571], [3.418, 9.474, 7.589], [5.31, 3.035, 13.004], [8.483, 7.932, 8.534], [5.597, 5.201, 14.582], [4.455, 5.193, 6.038], [5.246, 6.572, 5.676], [1.819, 4.564, 6.403], [7.264, 5.058, 10.812], [4.248, 5.209, 7.696], [6.047, 1.608, 12.744], [0.884, 3.933, 10.495], [2.823, 0.851, 14.354], [10.317, 4.974, 11.14], [0.328, 7.123, 8.999], [7.564, 9.301, 13.607], [8.463, 8.085, 14.373], [2.335, 4.7, 10.656], [0.644, 3.569, 8.907], [4.739, 2.2, 7.752], [10.146, 8.079, 6.625], [4.772, 8.794, 7.013], [1.52, 8.59, 11.589], [6.522, 4.073, 8.087], [7.016, 1.912, 6.475], [3.622, 9.763, 9.192], [6.17, 6.789, 8.134], [6.876, 5.104, 12.382], [5.922, 2.996, 6.996], [5.887, 7.631, 6.761], [7.648, 1.974, 10.38], [8.675, 8.676, 7.108], [2.022, 9.401, 12.948], [8.685, 10.321, 7.157], [0.854, 2.528, 11.354], [0.257, 4.085, 6.3], [2.465, 3.141, 6.924], [2.628, 7.34, 11.385], [2.119, 8.528, 7.442], [7.323, 1.287, 8.923], [10.026, 3.853, 7.753], [3.101, 0.407, 6.856], [5.366, 3.873, 5.736], [5.458, 4.653, 13.072], [0.922, 7.451, 7.505], [0.146, 1.514, 17.244], [2.904, 6.056, 14.993], [9.201, 5.213, 8.153], [2.728, 5.775, 11.802], [5.758, 5.308, 10.188], [3.167, 1.871, 7.604], [7.318, 8.254, 6.271], [9.077, 2.215, 21.896], [7.722, 9.219, 23.356], [2.471, 5.715, 23.366], [7.721, 5.714, 23.358], [9.09, 5.714, 21.889], [6.42, 3.962, 22.995], [9.089, 9.216, 21.887], [0.586, 4.625, 18.585], [5.226, 0.253, 13.202], [4.967, 2.659, 15.884], [1.175, 7.464, 22.996], [6.426, 7.465, 22.987], [2.732, 3.613, 14.708], [7.663, 0.479, 21.406], [5.272, 2.217, 23.424], [8.129, 0.573, 19.225], [4.273, 7.401, 18.967], [2.413, 3.957, 21.415], [7.527, 2.537, 17.89], [1.167, 0.467, 23.003], [3.748, 6.413, 17.249], [9.979, 2.974, 16.969], [3.579, 5.575, 19.711], [8.967, 5.322, 17.079], [4.315, 4.792, 16.208], [0.019, 2.215, 23.425], [4.942, 3.963, 21.611], [3.128, 7.908, 15.862], [8.985, 3.902, 18.714], [3.837, 5.715, 21.893], [-0.306, 3.962, 21.613], [5.282, 5.72, 23.416], [3.768, 0.694, 17.475], [7.873, 3.735, 15.203], [2.426, 7.467, 21.412], [4.941, 0.469, 21.611], [3.825, 2.216, 21.902], [8.781, 5.659, 19.725], [2.625, 0.347, 19.254], [8.833, 1.38, 15.482], [5.283, 9.214, 23.417], [0.453, 4.786, 15.373], [4.952, 7.467, 21.599], [8.793, 9.278, 19.816], [6.42, 0.468, 22.994], [3.414, 2.253, 19.793], [3.837, 9.217, 21.895], [7.381, 5.572, 15.865], [2.463, 2.218, 23.384], [3.009, 1.982, 16.127], [7.664, 3.956, 21.407], [2.438, 3.947, 19.279], [0.03, 5.719, 23.42], [8.994, 7.904, 17.597], [2.471, 9.218, 23.367], [1.416, 1.805, 18.223], [-0.307, 0.469, 21.612], [2.412, 0.479, 21.416], [0.119, 8.863, 17.094], [7.276, 7.522, 15.315], [1.168, 3.962, 23.002], [7.714, 2.217, 23.375], [6.449, -0.003, 18.511], [-0.296, 7.466, 21.603], [6.145, 0.059, 15.844], [7.677, 7.467, 21.402], [6.929, 2.087, 16.067], [8.046, 7.466, 19.264], [6.172, 7.29, 18.872], [0.029, 9.212, 23.418], [9.237, 2.233, 19.779], [3.823, 9.261, 19.755], [1.482, 5.554, 12.999], [0.252, 5.535, 17.052], [6.075, 5.024, 17.12], [5.231, 10.19, 17.355], [0.926, 1.184, 15.828], [9.927, 3.08, 13.451], [9.135, 6.768, 13.677], [5.899, 9.54, 14.403], [3.484, -0.007, 12.988], [9.54, 3.084, 15.165], [7.359, 1.439, 13.641], [10.236, 6.253, 12.365], [4.379, 8.674, 14.47], [9.649, 0.331, 17.741], [1.056, 7.067, 16.909], [4.368, 8.69, 17.251], [8.689, 0.246, 14.147], [1.358, 9.543, 18.468], [3.033, 3.709, 17.333], [1.237, 10.47, 14.4]]}, "run_times": ["melt and quench of 2 cells with the learned potential PET-MAD, 64 runs (164 atoms): 2,243 to 5,578 s each on 4 vCPUs (AMD EPYC, Intel Xeon).", "r²SCAN relaxation, 128 runs (164 atoms): 92 to 671 s each on 16 vCPUs (AMD EPYC, Intel Xeon).", "HSE06 single point, 4 runs (164 atoms): 344 to 856 s each on 16 vCPUs (AMD EPYC, Intel Xeon)."]}